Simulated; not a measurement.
{"formula": "SrCuZnSi2", "space_group": "I-4m2", "property": "Bader charges", "method": {"name": "r²SCAN, with Bader's analysis of the density", "program": "our DFT code", "known_error": "In our tests on over 100 crystals, our DFT code's and VASP's mean charges of an element differed by 0.01 e in the median, and by about 0.3 e at most, in perchlorates, where our DFT code's match a calculation with all the electrons."}, "notes": ["A Bader charge is not an oxidation state: in a salt it's usually smaller, and in an alloy it also counts how the atoms share the space.", "Our own script averages the atoms' charges, and gives any maximum of the density on a bond between two like atoms of a non-metal or metalloid to those atoms.", "Electrons between the atoms, as in an electride, count as an atom's unless the density has a maximum there."], "values": {"mean_charges_e": {"Sr": 1.35, "Cu": -0.21, "Zn": 0.08, "Si": -0.61}, "mean_basin_volumes_Å3": {"Sr": 17.3, "Cu": 15.7, "Zn": 15.3, "Si": 20.8}}, "structure": {"cell": {"a": 4.199, "c": 10.197}, "sites": [["Sr", "2a", 0, 0, 0], ["Cu", "2c", 0, 0.5, 0.25], ["Zn", "2d", 0, 0.5, 0.75], ["Si", "4e", 0, 0, 0.3816]], "relaxed_in": "r²SCAN", "starting_structure": "a calculated one from the Alexandria database"}, "ground_state": {"method": "r²SCAN", "program": "our DFT code", "energy_above_hull_meV_per_atom": 0, "magnetic_order": "none"}, "run_times": {"this_property": ["Our DFT code, r²SCAN single point with Bader charges (5 atoms, 972 k-points): 17 s on 4 vCPUs (AMD EPYC)."]}}